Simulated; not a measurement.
{"formula": "TlInTe2", "space_group": "I4/mcm", "property": "relaxed structure and ground state", "method": {"name": "PBE0", "program": "dft", "in_general": "The crystal is relaxed with density functional theory in a plane-wave PAW code, using PBE0, a hybrid functional with a quarter of exact exchange, with spin. DFT starts from a learned potential's guess (PET-MAD or PET-OMat) where that lies near the starting structure, and from the starting structure too where the guess goes far. A few collinear magnetic orders are tried wherever a moment survives, and the relaxation keeps the starting symmetry unless such an order lowers it. All this is at 0 K, for perfectly ordered crystals, without zero-point energy, spin–orbit coupling, a Hubbard U or long-range dispersion forces. Here r²SCAN relaxes each crystal first and searches its magnetic orders. PBE0 then relaxes it again on a coarser k-mesh, and its energy is corrected to the usual mesh by the change that r²SCAN shows between the two. In HSE06, where we tested it, that leaves an error of about 2 meV per atom in an insulator, and up to 20 in a metal. Where both functionals give a crystal no moments and a gap of over 0.15 eV, and r²SCAN shows that the coarser mesh displaces its structure, that is corrected in the same way.", "caveats": ["Here k is in the reciprocal axes of the conventional cell. PBE0 is meant for wide gaps. In our tests, those that it put under 5 eV were 0.5 eV too wide on average, though ZnO's and AgCl's were a little too narrow.", "Spin–orbit coupling, which is left out, may narrow this gap. In our tests on 202 insulators with thallium, pooled over methods from PBE and r²SCAN to hybrids and G₀W₀, it took 0.15 eV off the gap in the median, and up to 1.0."]}, "values": {"volume_Å3_per_atom": 33.97, "density_g_per_cm3": 7.02, "formation_energy_eV_per_atom": -0.492, "band_gap_eV": 1.75, "least_direct_gap_eV": 1.8, "magnetic_order": "none"}, "structure": {"cell": {"a": 8.643, "c": 7.276}, "sites": [["Tl", "4a", 0, 0, 0.25], ["In", "4b", 0, 0.5, 0.25], ["Te", "8h", 0.1763, 0.6763, 0]], "relaxed_in": "PBE0", "starting_structure": "a measured one from the Crystallography Open Database", "before_relaxation": {"space_group": "I4/mcm", "cell": {"a": 8.478, "c": 7.185}, "sites": [["Tl", "4a", 0, 0, 0.25], ["In", "4b", 0, 0.5, 0.25], ["Te", "8h", 0.18, 0.68, 0]]}}, "measured": ["Measured at an unlisted temperature: a = 8.478 Å and c = 7.185 Å (Banys et al., Materials Letters 9, 269, 1990; COD 1537729). The relaxed volume is 5.2% larger. In the measured cell, the relaxed fractional coordinates put every atom within 0.05 Å of its measured place."], "notes_on_the_results": {"notes": ["Relaxed TlInTe₂: space group I4/mcm, 8 atoms in the primitive cell, 33.97 Å³ per atom, 7.02 g/cm³", "Neighbours: Tl has 2 Tl at 3.64 Å and 8 Te at 3.67 Å. In has 4 Te at 2.82 Å [InTe₄ tetrahedron, angles 100 to 115°]. Te has 2 In at 2.82 Å (80° apart) and 4 Tl at 3.67 Å. The shortest In–In distance is 3.64 Å.", "Formation energy: −0.492 eV per atom, from hcp Tl (space group P6_3/mmc), tetragonal In (space group I4/mmm) and trigonal Te (space group P3_121).", "Magnetism: no moments.", "r²SCAN had relaxed the crystal to 34.09 Å³ per atom.", "Band gap (PBE0): 1.75 eV, indirect, from the zone-boundary point k = (1, 0, 0) to a point near k = (0.5, 0.5, 0.25). The least direct gap is 1.80 eV, at a point near k = (1, 0, 0.08). Spin–orbit coupling, which is left out, may narrow this gap. In our tests on 202 insulators with thallium, pooled over methods from PBE and r²SCAN to hybrids and G₀W₀, it took 0.15 eV off the gap in the median, and up to 1.0. On this structure r²SCAN's gap is 0.95 eV, and its least direct gap is 1.08 eV. Here k is in the reciprocal axes of the conventional cell. PBE0 is meant for wide gaps. In our tests, those that it put under 5 eV were 0.5 eV too wide on average, though ZnO's and AgCl's were a little too narrow."]}, "run_times": {"this_calculation": ["r²SCAN single point, 3 runs (8 atoms): from 3 s (3×3×3 k-mesh) to 27 s (32 k-points, spin-polarised) on 4 vCPUs, summing to 37 s.", "r²SCAN relaxation, 2 runs (8 atoms): 29 s (32 k-points, 6 steps) and 59 s (144 k-points, 5 steps) on 4 vCPUs (Intel Xeon).", "PBE0 relaxation (8 atoms, 3×3×3 k-mesh, 4 steps): 77 s on 16 vCPUs (Intel Xeon).", "r²SCAN single point with band energies, 4 runs (8 atoms, 32 k-points): from 7 s (bands at 24 k-points) to 16 s (bands at 37 k-points) on 4 vCPUs, summing to 46 s.", "PBE0 single point with band energies (8 atoms, 4×4×4 k-mesh, bands at 4 k-points): 49 s on 16 vCPUs (AMD EPYC).", "Together these used 45 vCPU-minutes."]}}